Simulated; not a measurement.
{"formula": "LaPaGe2O8", "space_group": "I-4m2", "property": "orbital make-up of the electronic states", "method": {"name": "r²SCAN, with Löwdin's projections of the states", "program": "our DFT code", "known_error": "In our tests on 61 crystals, our DFT code and VASP agreed within 0.05 eV on a centre and 1 point on a share nine times in ten, but another choice of orbitals often changes a share by 10 to 60% of itself, and typically moves a centre by 0.1 eV, or by 0.3 for an early metal's d and 0.7 for a metal's p."}, "notes": ["Our DFT code projects the states on free atoms' orbitals, made orthogonal by Löwdin's method, and our own script averages over energy, so counts and shares are approximate.", "A shell's centre is the mean energy of the middle 80% of its filled states, over all its element's atoms, and its marks are the means around their 10% and 90% points. Its count includes its share of the bonds, so a formally empty shell has one too.", "What a shell has below the lowest energy that is counted, as in the 2s bands of N, O and F, is left out, so its count can be short.", "Energies are from the valence-band top, and states are counted down to −12 eV, or −17 for Ge 4s. A shell may have gaps between its marks, so its centre is a mean and needn't be a level. Weight in a distant band can pull a mark far out, and the centre too.", "In reality the 5f states of Pa are much changed by spin–orbit coupling and by correlation, which are left out, so their figures are only a rough guide.", "The shares of the highest filled and the lowest empty state are means over any states that are degenerate with them. Those within 0.3 eV can differ, since a flatter band nearby can outweigh that state.", "The rest of the states lies in shells that aren't named, such as most elements' outer s, or in no orbital, as between the atoms. Most metals' empty p shells aren't projected on, so their neighbours' counts and shares take in part of that weight.", "The d shells of La and Pa are wide enough to take in part of the neighbours' states, so their weight in the filled states can be too high.", "The f shell of La is empty in the free atom, so its count is mixed in from other states, and its weight in the filled states depends much on the projection.", "The remaining notes are on the crystal's structure and ground state.", "Few compounds of Pa have been made, so a missing competing phase is likelier than usual.", "Where empty 5f levels set the gap, that in r²SCAN can be far narrower than a hybrid functional's, and we haven't tested it against measurement.", "With spin–orbit coupling a gap in r²SCAN is usually too narrow, so it needn't be nearer the real one than the gap without."], "structure": {"cell": {"a": 7.208, "c": 6.471}, "sites": [["La", "2a", 0, 0, 0], ["Pa", "2c", 0, 0.5, 0.25], ["Ge", "2b", 0, 0, 0.5], ["Ge", "2d", 0, 0.5, 0.75], ["O", "8i", 0.1925, 0, 0.6685], ["O", "8i", 0.3261, 0, 0.0612]], "relaxed_in": "r²SCAN", "starting_structure": "a calculated one from the Alexandria database"}, "values": {"filled_shells": {"La 5d": {"electrons_per_atom": 1.1, "centre_eV": -2.45, "lower_mark_eV": -4.8, "upper_mark_eV": -0.9}, "La 4f": {"electrons_per_atom": 0.2, "centre_eV": -1.52, "lower_mark_eV": -4.0, "upper_mark_eV": -0.5}, "Pa 6d": {"electrons_per_atom": 1.5, "centre_eV": -3.08, "lower_mark_eV": -5.1, "upper_mark_eV": -1.7}, "Pa 5f": {"electrons_per_atom": 1.4, "centre_eV": -1.81, "lower_mark_eV": -3.9, "upper_mark_eV": -0.7}, "Ge 4s": {"electrons_per_atom": 0.6, "centre_eV": -6.63, "lower_mark_eV": -11.7, "upper_mark_eV": -5.3}, "Ge 4p": {"electrons_per_atom": 0.9, "centre_eV": -3.64, "lower_mark_eV": -4.4, "upper_mark_eV": -2.3}, "O 2p": {"electrons_per_atom": 4.8, "centre_eV": -1.91, "lower_mark_eV": -4.5, "upper_mark_eV": -0.5}}, "shares_within_0.3_eV_of_the_valence_band_top_percent": {"O 2p": 92, "Pa 5f": 3, "La 4f": 1, "the rest": 5}, "shares_within_0.3_eV_of_the_conduction_band_bottom_percent": {"Pa 5f": 88, "O 2p": 7, "Ge 4s": 1, "Pa 6d": 1, "Ge 4p": 1, "the rest": 2}, "shares_of_the_highest_filled_state_percent": {"O 2p": 91, "Pa 5f": 2, "La 4f": 1, "the rest": 6}, "shares_of_the_lowest_empty_state_percent": {"Pa 5f": 93, "O 2p": 5, "the rest": 1}}, "ground_state": {"method": "r²SCAN", "program": "our DFT code", "energy_above_hull_meV_per_atom": 54, "magnetic_order": "none"}, "run_times": {"this_property": ["Our DFT code, r²SCAN single point with density of states (12 atoms, 5×5×5 k-mesh, 12×12×12 k-mesh for the density of states): 41 s on 16 vCPUs (Intel Xeon)."]}}